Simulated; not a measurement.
{"material": "amorphous Ge₃₇Ga₃₀Te₃₃", "family": "selector and phase-change alloys", "design": {"base": "Te", "second": "Ge", "second_percent": 37, "third": "Ga", "third_percent": 30, "fourth": null, "fourth_percent": 0}, "nominal_atomic_percent": {"Ga": 30.0, "Ge": 37.0, "Te": 33.0}, "method": "One cell of this glass, which learned potentials quenched from the melt and DFT then relaxed. One cell's values scatter about the glass's. The melts were cooled under a load, which was chosen to bring six trial glasses near their measured densities. So fast a quench leaves more disorder than a real glass has, and the composition may really crystallise or unmix. VASP then calculated the cells in r²SCAN+rVV10 at one k-point, without spin. A cell counts as relaxed if no force is over 0.15 eV/Å. A learned potential proposes how the ions follow a strain or a field, and directions in which it slides are pinned. That can leave one cell's modulus a fifth too high. The moduli are Voigt's averages, an upper bound. Neighbours are counted within 0.4 Å of the sum of their covalent radii but not across four-membered rings, and their means are over the atoms. The mean bond length averages each kind of bond's median. The formation energy is from the elements' crystals and molecules, whose runs had their own cutoff and k-meshes, with no correction. The electrons' responses are plain r²SCAN's. The spectrum is of independent electrons on a finer mesh, with the empty bands raised by HSE06's shift. Tauc's line is fitted where α is 100,000 to 400,000 per cm. The index is at 1550 nm, from that spectrum alone. The index leaves out the defects' absorption, below the Tauc gap or under 0.25 eV in r²SCAN. A nearly gapless cell's index can be a fifth from the others'.", "check_against_measurements": {"summary": "Against measurements on chalcogenide films and glasses, this method's mean error, and its root-mean-square error in a change, were: density 3% low and 4% (32 cases, and 1 with no value); Young's modulus 14% low and 20% (32 cases); index 7% high and 11% (18 cases); dielectric constant κ 4% high and 24% (8 cases, and 2 with no value); Tauc gap 22% low and 29% (27 cases). Over amorphous materials of all sorts, they were 1% high and 2% for 50 bond lengths, and 1% high and 13% for 53 coordination numbers. Between like materials the Tauc gap did no better than predicting no change. There were too few cases to judge dielectric constant κ. No formation energy or thermal conductivity was compared.", "properties": {"density": {"bar": "met", "least_change_taken_as_resolved": "10%"}, "Young's modulus": {"bar": "missed, with an error in a change of 20%, against a bar of 13% and 44% for predicting no change", "least_change_taken_as_resolved": "22%"}, "refractive index": {"bar": "missed, with an error in a change of 11%, against a bar of 3.5% and 22% for predicting no change", "least_change_taken_as_resolved": "13%"}, "mean bond length": {"bar": "missed, with an error in a change of 2.7% among films, against a bar of 2% and 22% for predicting no change", "least_change_taken_as_resolved": "4%"}, "mean coordination number": {"bar": "missed, with an error in a change of 13% (15% among films), against a bar of 10% and 69% for predicting no change", "least_change_taken_as_resolved": "17%"}}, "failed": {"Tauc gap, between like materials": "an error in a change of 29%, against a bar of 9% and 24% for predicting no change"}}, "atoms_in_the_cell": {"Ga": 30, "Ge": 37, "Te": 33}, "density_g_per_cm3": 5.326, "youngs_modulus_gpa": 54.26, "mean_coordination": 3.6, "mean_bond_length_angstrom": 2.587, "formation_energy_ev_per_atom": -0.083, "static_dielectric_constant": 17.483, "refractive_index": 4.018, "tauc_gap_ev": 0.92, "bulk_modulus_gpa": 33.552, "shear_modulus_gpa": 22.049, "electronic_dielectric_constant": 13.26, "hse06_gap_between_levels_at_gamma_ev": 0.873, "failures": [], "structure_from_the_learned_potential": {"cubic_cell_side_angstrom": 14.135, "positions_angstrom": {"Ga": [[1.209, 3.54, 10.833], [1.85, 11.332, 4.335], [5.227, 5.946, 11.558], [8.431, 2.553, 5.919], [10.623, 1.829, 6.752], [13.516, 9.342, 6.864], [13.989, 3.221, 6.265], [10.854, 10.041, 9.618], [1.29, 6.841, 13.799], [8.212, 7.84, 9.801], [9.929, 12.078, 6.367], [13.513, 13.379, 0.744], [8.99, 4.581, 12.338], [4.863, 14.048, 1.757], [2.521, 0.846, 8.852], [7.348, 3.094, 1.654], [9.593, 0.446, 0.844], [4.273, 3.759, 7.363], [3.811, 3.353, 13.613], [1.313, 14.045, 13.525], [5.425, 11.416, 3.55], [7.679, 6.812, 7.576], [10.596, 5.171, 1.804], [11.175, 7.757, 12.793], [7.32, 2.084, 9.217], [12.228, 2.182, 4.901], [10.161, 12.417, 13.778], [0.268, 7.217, 7.756], [1.187, 7.396, 3.698], [11.383, 3.303, 8.562]], "Ge": [[5.343, 13.73, 12.362], [4.157, 10.189, 10.763], [2.912, 10.736, 0.302], [1.64, 6.459, 5.887], [1.169, 9.263, 13.29], [0.349, 1.435, 7.912], [3.834, 7.52, 5.997], [0.065, 6.408, 1.799], [7.617, 6.619, 11.904], [1.829, 9.485, 10.93], [7.498, 12.123, 6.866], [8.661, 10.781, 12.633], [11.781, 3.209, 2.753], [1.777, 7.34, 9.7], [5.426, 8.887, 9.154], [4.295, 9.674, 7.05], [4.862, 12.461, 10.214], [13.475, 13.478, 7.066], [12.831, 13.967, 4.73], [6.504, 11.719, 13.317], [8.536, 10.279, 10.249], [0.466, 11.328, 10.099], [12.429, 11.118, 11.146], [3.499, 13.158, 14.046], [5.87, 13.979, 6.604], [0.433, 11.369, 7.702], [3.945, 13.24, 7.989], [3.42, 10.395, 2.694], [2.663, 11.517, 6.73], [3.24, 3.064, 9.534], [12.818, 9.676, 13.131], [7.167, 12.044, 9.319], [4.216, 6.776, 9.458], [5.291, 5.981, 7.314], [6.847, 5.962, 4.493], [6.233, 2.225, 7.011], [6.199, 10.422, 5.647]], "Te": [[11.035, 7.446, 10.17], [7.952, 5.621, 1.89], [12.082, 11.105, 1.092], [3.87, 7.86, 3.241], [4.746, 2.597, 1.797], [4.396, 13.797, 4.393], [13.959, 9.648, 4.256], [3.86, 5.985, 13.915], [0.161, 3.952, 2.588], [9.072, 5.179, 5.787], [12.011, 1.522, 0.703], [11.831, 7.358, 2.423], [8.691, 8.364, 13.758], [11.074, 13.665, 8.126], [0.332, 5.97, 11.438], [9.035, 4.085, 9.717], [4.973, 9.519, 13.247], [1.327, 2.614, 13.357], [10.865, 9.643, 7.027], [8.324, 0.032, 10.39], [11.359, 5.119, 13.339], [1.698, 13.434, 10.964], [7.853, 8.409, 5.254], [0.806, 13.568, 3.186], [8.47, 1.431, 3.278], [2.352, 3.959, 5.494], [5.225, 3.138, 11.294], [12.633, 5.301, 7.291], [8.126, 2.262, 13.433], [13.199, 2.124, 10.138], [10.774, 12.549, 3.971], [11.797, 13.456, 11.992], [7.068, 12.449, 1.688]]}}, "structure_relaxed_by_dft": {"cubic_cell_side_angstrom": 14.099, "positions_angstrom": {"Ga": [[1.133, 3.601, 10.851], [2.003, 11.198, 4.432], [5.23, 5.948, 11.681], [8.392, 2.482, 5.863], [10.553, 1.791, 6.788], [13.509, 9.338, 6.872], [0.053, 3.448, 5.932], [10.488, 9.861, 9.524], [1.205, 6.736, 13.928], [8.589, 7.072, 9.739], [9.98, 12.083, 6.335], [13.163, 13.332, 0.064], [9.01, 4.519, 12.424], [4.732, 14.043, 1.819], [2.489, 1.011, 8.746], [7.151, 3.132, 1.642], [9.421, 0.462, 0.621], [4.345, 3.798, 7.509], [3.711, 3.403, 13.64], [1.301, 14.031, 13.446], [5.516, 11.351, 3.57], [7.787, 6.692, 7.409], [10.512, 5.106, 1.841], [11.194, 7.687, 12.861], [7.507, 2.045, 8.951], [11.622, 1.536, 4.649], [9.975, 12.352, 13.582], [0.343, 7.249, 7.834], [1.297, 7.316, 3.825], [11.378, 3.507, 8.281]], "Ge": [[5.268, 13.793, 12.504], [4.086, 10.447, 10.868], [2.812, 10.654, 0.466], [1.804, 6.526, 6.037], [1.09, 9.197, 13.409], [0.351, 1.567, 7.611], [3.993, 7.562, 6.124], [0.087, 6.167, 2.063], [7.645, 6.553, 12.017], [1.818, 9.543, 11.048], [7.577, 12.167, 6.87], [8.462, 10.687, 12.441], [11.502, 2.975, 2.701], [1.951, 7.417, 9.729], [5.499, 9.122, 9.411], [4.51, 9.721, 7.15], [4.823, 12.714, 10.233], [13.575, 13.448, 6.964], [13.221, 13.852, 4.565], [6.429, 11.736, 13.367], [8.013, 10.047, 10.076], [0.371, 11.261, 10.097], [12.2, 10.956, 11.039], [3.426, 13.069, 14.059], [5.888, 13.96, 6.57], [0.49, 11.334, 7.71], [3.925, 13.33, 7.954], [3.542, 10.23, 2.793], [2.756, 11.457, 6.826], [3.182, 3.17, 9.612], [12.727, 9.648, 13.139], [7.115, 12.193, 9.309], [4.44, 6.887, 9.558], [5.394, 5.988, 7.429], [6.804, 5.862, 4.401], [6.183, 2.249, 6.884], [6.339, 10.415, 5.676]], "Te": [[11.22, 7.378, 10.174], [7.852, 5.644, 1.791], [11.884, 11.149, 1.044], [4.012, 7.671, 3.347], [4.561, 2.635, 1.902], [4.314, 13.665, 4.45], [14.012, 9.574, 4.235], [3.829, 6.038, 14.01], [0.003, 3.613, 3.009], [9.12, 5.069, 5.597], [11.834, 1.601, 0.46], [11.817, 7.196, 2.6], [8.698, 8.372, 13.722], [11.205, 13.608, 8.08], [0.428, 6.059, 11.438], [9.096, 4.094, 9.719], [4.886, 9.546, 13.287], [1.23, 2.639, 13.372], [10.84, 9.598, 6.912], [8.455, 0.118, 10.335], [11.416, 5.046, 13.369], [1.347, 13.603, 10.795], [7.891, 8.312, 5.173], [1.007, 13.239, 2.97], [8.407, 1.515, 3.186], [2.649, 4.072, 5.497], [5.158, 3.168, 11.363], [12.657, 5.441, 6.964], [7.893, 2.27, 13.363], [13.13, 2.308, 9.857], [10.75, 12.882, 3.967], [11.692, 13.387, 11.82], [7.057, 12.537, 1.725]]}}, "run_times": ["melt and quench on a learned NEP in LAMMPS, and an anneal on PET-MAD-S 1.6, 6 runs (100 atoms): 1,124 to 1,143 s each on 4 vCPUs (AMD EPYC).", "r²SCAN+rVV10 relaxation in VASP, 6 runs (100 atoms): 351 to 1,112 s each on 16 vCPUs (AMD EPYC, Intel Xeon).", "r²SCAN response to a field in VASP, with no result: 87 s on 16 vCPUs (AMD EPYC).", "r²SCAN+rVV10 elastic constants in VASP, 6 runs (100 atoms): 679 to 1,278 s each on 16 vCPUs (AMD EPYC, Intel Xeon).", "HSE06 levels in VASP, 4 runs (100 atoms): 175 to 232 s each on 16 vCPUs (AMD EPYC, Intel Xeon).", "r²SCAN optical spectrum in VASP, 4 runs (100 atoms): 402 to 572 s each on 16 vCPUs (AMD EPYC, Intel Xeon).", "r²SCAN response to a field in VASP, 3 runs (100 atoms): 2,125 to 2,803 s each on 16 vCPUs (AMD EPYC).", "r²SCAN+rVV10 force constants in VASP, 3 runs (100 atoms): 557 to 704 s each on 16 vCPUs (AMD EPYC)."]}